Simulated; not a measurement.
{"formula": "BaCeN2", "space_group": "P6_3/mmc", "property": "large polarons", "method": {"name": "r²SCAN, by Fröhlich's model and Feynman's solution of it, from the band masses, the Born charges and the vibrations at Γ", "program": "dft", "known_error": "In our tests on six simple semiconductors and halides, the electrons' coupling lay within 20% of the value that follows from measurements in five (listed by Devreese, arXiv:cond-mat/0004497) and was half of it in CuCl (whose measured phonon we took from memory), and holes, edges of d or f bands and compounds of Pb, Bi or Po weren't tested."}, "notes": ["A semilocal functional puts the empty 4f levels of Ce too low, which tends to make the screening too strong. An electron in those levels may really stay on one atom, which the model leaves out.", "Masses are in electron masses, at the polar phonons' energy from each band edge, and α is the Fröhlich coupling. The model leaves out short-range forces, which can trap a carrier whatever its α."], "caution": "Some of these results are doubtful; see the notes after them.", "structure": {"cell": {"a": 3.669, "c": 12.651}, "sites": [["Ba", "2c", "1/3", "2/3", 0.25], ["Ce", "2a", 0, 0, 0], ["N", "4f", "1/3", "2/3", 0.5967]], "relaxed_in": "r²SCAN", "starting_structure": "a calculated one from the Materials Project"}, "values": {"electron_frohlich_coupling": 1.16, "electron_polaron_binding_meV": 66, "electron_polaron_mass_m_e": 0.8, "hole_frohlich_coupling": 1.35, "hole_polaron_binding_meV": 77, "hole_polaron_mass_m_e": 1.2, "mean_longitudinal_polar_phonon_meV": 56}, "ground_state": {"method": "r²SCAN", "program": "dft", "energy_above_hull_meV_per_atom": 0, "magnetic_order": "none"}, "notes_on_the_results": {"notes": ["ε∞ is 9.51 and ε₀ is 69.0, and 1/ε∞ − 1/ε₀, as a mean over directions, is 0.0906. The longitudinal polar modes that screen most lie at about 58 meV.", "Electrons, at M: the conductivity mass is 0.64, and α uses ⟨√m⟩² = 0.67. Summed over the polar modes, α is 1.16, and with a mean phonon of 56 meV the length √(ħ/2mω) is 10.1 Å. The polaron is bound by 65.9 meV, and its mass is 0.80.", "Holes, at K: the conductivity mass is 0.90, and α uses ⟨√m⟩² = 0.90. Summed over the polar modes, α is 1.35, and with a mean phonon of 56 meV the length √(ħ/2mω) is 8.7 Å. The polaron is bound by 77.0 meV, and its mass is 1.2.", "With so narrow a calculated gap, ε∞ and a light band's mass can be far off, and the polarons' values with them.", "The remaining notes are on the crystal's structure and ground state.", "Learned potentials relaxed some other structures of this formula and put them higher, and DFT didn't calculate them, so one may still be lower.", "At its size, the gap in r²SCAN is typically 20 to 40% too narrow, by our tests, and can be under half the real one."]}, "run_times": {"this_property": ["r²SCAN DFPT Γ-point phonons, permittivity and Born charges with their ground state (8 atoms, 243 k-points, 400-point k-mesh for the field's response in a reduced basis, 1,024-point k-mesh for the sum of the electric susceptibility): 7.8 min on 4 vCPUs (Intel Xeon 6975P-C).", "r²SCAN single point with band energies, 4 runs (8 atoms, 243 k-points): from 8 s (bands at 1 k-point) to 13 s (bands at 57 k-points) on 4 vCPUs, summing to 43 s.", "Together these used 34 vCPU-minutes."]}}